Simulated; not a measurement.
{"formula": "BaTiO3", "space_group": "Pm-3m", "property": "a first look at the mean thermal expansion and, from orthorhombic up, each axis's", "method": {"name": "quasi-harmonic phonons in a learned potential, starting from the crystal as relaxed in r²SCAN", "program": "the learned potential PET-MAD", "settings": {"potential": "PET-MAD"}, "in_general": "The potential, not DFT, relaxes the crystal, whose phonons are calculated with it pulled and pushed. Grüneisen's relation gives the expansion, at the volume of 0 K. A potential's phonons can change erratically with strain. Which axis expands most is often wrong. The potential gives the forces and stresses. Our own scripts relax the crystal and take its compliance and force constants by finite differences, phonopy interpolates those, and the scripts sum over the modes."}, "caution": "Some of these results are doubtful; see the notes after them.", "structure": {"cell": {"a": 3.994}, "sites": [["Ba", "1a", 0, 0, 0], ["Ti", "1b", 0.5, 0.5, 0.5], ["O", "3c", 0, 0.5, 0.5]], "relaxed_in": "r²SCAN", "starting_structure": "a calculated one from the Materials Project"}, "values": {"mean_linear_thermal_expansion_at_300_K_by_a_learned_potential_in_10⁻⁶/K": null, "mean_linear_thermal_expansion_from_300_to_1000_K_by_a_learned_potential_in_10⁻⁶/K": null, "mean_Grüneisen_parameter_at_300_K_by_a_learned_potential": null, "thermal_pressure_coefficient_at_300_K_by_a_learned_potential_in_MPa/K": null, "Reuss_bulk_modulus_at_300_K_by_a_learned_potential_in_GPa": null, "heat_capacity_at_constant_pressure_at_300_K_by_a_learned_potential_in_J/(K·mol_of_atoms)": null, "thermal_expansion_along_a_at_300_K_by_a_learned_potential_in_10⁻⁶/K": null, "thermal_expansion_along_b_at_300_K_by_a_learned_potential_in_10⁻⁶/K": null, "thermal_expansion_along_c_at_300_K_by_a_learned_potential_in_10⁻⁶/K": null}, "notes_on_the_results": {"notes": ["Thermal expansion, quasi-harmonic to first order, in the learned potential PET-MAD, which learned r²SCAN: not settled, since on a structure that the potential relaxed and DFT didn't, the crystal's phonons, averaged over its pulls and pushes, have an imaginary mode of 201i cm⁻¹ at q = (0.03, 0.03, 0.03), which has 54% of its kinetic energy on O. It may be unstable, or turn so under a slight strain, but a potential can also invent such a mode. Here q is in the reciprocal axes of the conventional cell."]}, "run_times": {"this_calculation": ["The learned potential PET-MAD, relaxation (5 atoms): 12 s on 4 vCPUs (AMD EPYC).", "The learned potential PET-MAD, relaxation, and quasi-harmonic phonons in supercells (5-atom unit cell): 73 s on 4 vCPUs (AMD EPYC).", "Together these used 5.7 vCPU-minutes."]}}